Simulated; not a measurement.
{"conductor": "TiC (rock salt)", "boundary": "Σ83 (735)[11-2] symmetric tilt boundary", "disorientation_deg": 42.7, "series": ["The resistance of grain boundaries in TiC (rock salt): symmetric tilt about [11-2]", "The resistance of the Σ83 (735)[11-2] symmetric tilt boundary in cubic conductors"], "method": "Landauer transmission at zero bias between two semi-infinite perfect crystals, from plane-wave PAW DFT in our DFT code, in r²SCAN, PBEsol and LAK (the meta-GGA of Lebeda, Aschebrock and Kümmel), all on one structure. The junction's potential comes from a slab of 291 atoms, with about 25 Å or more of each crystal, k-points that span 57 Å or more, Fermi–Dirac occupations at 300 K and no search for lower electronic states. Each crystal's potential comes from a bulk run of its own. The plane waves fade out smoothly around 390 eV in r²SCAN, 390 eV in PBEsol and 570 eV in LAK. The conductance per area, G, is averaged over the electrons' energies at 300 K, with the atoms at rest, and is summed over 1,428 inequivalent k-points in r²SCAN, which the program refined. With G₁ and G₂ the perfect crystals' ballistic conductances, the specific resistance is 1/G − (1/G₁ + 1/G₂)/2, a formula that takes the arriving electrons' directions to be randomised. 1 fΩ m² is 10⁻¹⁵ Ω m². In r²SCAN, PBEsol and LAK we left out the program's second self-consistent run, at 300 K and on refined k-points.", "structure_found_by": "The clean boundary is flat, ordered and at 0 K. 2,937 trials on interatomic potentials, ranked by the learned potential PET-MAD, proposed its forms, at the crystal's own composition. r²SCAN relaxed the best in a periodic bicrystal, whose boundaries are about 13 Å apart, and this is the lowest that ended soundly, or the simplest that ties with it. It was then set between two perfect crystals at r²SCAN's lattice, which were held at the offset of that bicrystal's grains, and r²SCAN relaxed the 19 Å between them again, in a slab with about 7 Å or more of each.", "tests": "On 15 ordered grain boundaries in 11 conductors, 25 Å of each crystal in the slab changed the resistance by at most 0.5%. Relaxing a region about 10 Å thicker around each of those boundaries changed its resistance by at most 2%. As a second code, SIESTA with TBtrans repeated 200 of our smaller ordered boundaries in PBEsol, on the same structures and by the same formula. Of those, 95 had a guest, and 183 were drawn at random. It gave no result on 2 more. Our DFT code's whole resistance differed from SIESTA's by a median 1.3%, and by at most 20%.", "lab_check": "We found no usable measurement of the resistance of a boundary or fault in such a compound. On elemental metals' clean boundaries this method missed its lab check, as in earlier studies, since real polycrystals resisted up to several times as much.", "results": {"r²SCAN": {"specific_resistance_fOhm_m2": 17.0, "conductance_per_fOhm_m2": 0.04989, "perfect_crystal's_ballistic_conductance_per_fOhm_m2": 0.328, "percent_of_channels_reflected": 84.8, "program's_estimate_of_the_k_sum's_error_in_the_conductance_percent": 0.9}, "PBEsol": {"specific_resistance_fOhm_m2": 16.5, "conductance_per_fOhm_m2": 0.05097, "perfect_crystal's_ballistic_conductance_per_fOhm_m2": 0.325, "percent_of_channels_reflected": 84.3, "program's_estimate_of_the_k_sum's_error_in_the_conductance_percent": 0.9}, "LAK": {"specific_resistance_fOhm_m2": 16.2, "conductance_per_fOhm_m2": 0.05198, "perfect_crystal's_ballistic_conductance_per_fOhm_m2": 0.332, "percent_of_channels_reflected": 84.3, "program's_estimate_of_the_k_sum's_error_in_the_conductance_percent": 0.9}}, "range_across_methods_as_percent_of_their_mean": 4.7, "resistivity_that_one_such_boundary_across_a_line_every_10_nm_would_add_uOhm_cm": {"r²SCAN": 170, "PBEsol": 165, "LAK": 162}, "copper_calculated_likewise": {"boundary": "Σ5 (210)[001] symmetric tilt boundary", "specific_resistance_fOhm_m2": {"r²SCAN": 0.142, "PBEsol": 0.14, "LAK": 0.146}, "this_boundary's_over_that": {"r²SCAN": 120, "PBEsol": 120, "LAK": 110}}, "the_boundary": {"about": "In r²SCAN, for the clean boundary in the periodic bicrystal. A bond joins unlike atoms within 2.7 Å. An atom is disturbed if its neighbours lie, as a root mean square, over a tenth of the shortest bond from their places in either grain.", "lattice_constants_A": [4.328, 4.328, 4.328], "energy_J_m2": 2.83, "excess_volume_A3_per_A2": 0.24, "repeat's_area_A2": 42.7, "the_boundary's_plane_is": "no mirror or glide plane", "disturbed_atoms_per_nm2": 65.6, "net_bonds_missing_per_nm2": 11.7, "shortest_distances_A": {"bicrystal": {"C–C": 1.39, "C–Ti": 2.01, "Ti–Ti": 2.78}, "bulk": {"C–C": 3.06, "C–Ti": 2.16, "Ti–Ti": 3.06}}}, "its_electrons": {"method": "r²SCAN", "percent_reflected_at_0.15_eV_below_the_Fermi_level_at_it_and_0.15_eV_above": [86, 85, 82], "least_and_most_Bader_charge_e": {"between_the_crystals": {"C": [-1.92, -0.86], "Ti": [1.38, 1.79]}, "in_the_lower_crystal": {"C": -1.79, "Ti": 1.79}}}, "structure": {"repeat_in_the_plane_A": [[5.3002, 0.0, 0.0], [-0.8834, 8.0478, 0.0]], "lower_crystal": {"fills_the_heights_below_A": 3.34, "vectors_A": [[5.3002, 0.0, 0.0], [-0.8834, 8.0478, 0.0], [2.6501, -1.4544, 0.475]], "atoms_A": [["Ti", 3.783, 5.821, 6.547], ["C", 3.783, 6.985, 10.109]]}, "atoms_between_A": [["C", 1.132, 3.204, 3.456], ["Ti", -0.635, 6.499, 3.696], ["C", 3.781, 1.751, 3.928], ["Ti", 2.017, 5.049, 4.159], ["C", 1.133, 0.296, 4.408], ["Ti", 4.666, 3.59, 4.635], ["C", 2.9, 6.887, 4.88], ["Ti", 2.011, 2.134, 5.11], ["C", 0.248, 5.435, 5.358], ["Ti", 4.667, 0.685, 5.586], ["C", 2.898, 3.977, 5.839], ["Ti", 1.13, 7.275, 6.06], ["C", 0.245, 2.523, 6.301], ["Ti", 3.775, 5.827, 6.528], ["C", 2.902, 1.069, 6.787], ["Ti", 1.13, 4.373, 6.984], ["C", -0.638, 7.659, 7.267], ["Ti", 3.773, 2.909, 7.451], ["C", 2.014, 6.216, 7.739], ["Ti", 1.132, 1.46, 7.958], ["C", 4.665, 4.749, 8.211], ["Ti", 2.895, 8.036, 8.405], ["C", 1.993, 3.304, 8.691], ["Ti", 0.239, 6.612, 8.912], ["C", 4.685, 1.841, 9.188], ["Ti", 2.863, 5.141, 9.375], ["C", 2.008, 0.384, 9.64], ["Ti", 0.214, 3.744, 9.729], ["C", 3.798, 6.973, 10.168], ["Ti", 2.925, 2.209, 10.264], ["C", 1.103, 5.514, 10.648], ["Ti", 0.234, 0.732, 10.799], ["C", 3.755, 4.081, 11.066], ["Ti", 2.08, 7.371, 11.228], ["Ti", 4.595, 5.798, 11.79], ["C", 3.753, 1.211, 11.93], ["C", 1.381, 2.325, 12.04], ["Ti", 1.976, 4.542, 12.227], ["C", 2.347, 1.238, 12.397], ["Ti", 4.765, 2.947, 12.429], ["C", 2.588, 6.5, 13.193], ["C", 0.267, 4.516, 13.512], ["Ti", 0.642, 7.495, 13.596], ["Ti", 4.102, 0.743, 13.994], ["C", -0.21, 5.665, 14.142], ["Ti", 1.498, 2.348, 14.39], ["C", 2.424, 6.996, 14.552], ["Ti", 4.183, 3.787, 15.02], ["C", 0.604, 0.522, 15.024], ["Ti", 1.498, 5.243, 15.434], ["C", 3.261, 1.941, 15.499], ["Ti", 4.186, 6.655, 15.878], ["C", 0.622, 3.381, 16.06], ["Ti", 2.413, 0.092, 16.321], ["C", 3.273, 4.854, 16.511], ["Ti", 5.046, 1.546, 16.797], ["C", 0.646, 6.291, 16.996], ["Ti", 2.389, 2.993, 17.256], ["C", 3.285, 7.751, 17.464], ["Ti", -0.246, 4.446, 17.774], ["C", 1.513, 1.151, 17.928], ["Ti", 2.402, 5.915, 18.23], ["C", 4.165, 2.609, 18.425], ["Ti", -0.248, 7.372, 18.68], ["C", 1.516, 4.065, 18.903], ["Ti", 3.282, 0.773, 19.149], ["C", 4.165, 5.52, 19.378], ["Ti", 0.633, 2.222, 19.623], ["C", 1.518, 6.979, 19.85], ["Ti", 3.281, 3.679, 20.098], ["C", 5.05, 0.383, 20.323], ["Ti", 0.635, 5.133, 20.576], ["C", 2.401, 1.836, 20.798], ["Ti", 3.284, 6.593, 21.047], ["C", -0.249, 3.291, 21.279], ["Ti", 1.516, -0.003, 21.516], ["C", 2.401, 4.747, 21.753], ["Ti", 4.169, 1.452, 21.988], ["C", -0.25, 6.204, 22.226], ["Ti", 1.517, 2.903, 22.46], ["C", 2.399, 7.656, 22.702]], "upper_crystal": {"fills_the_heights_above_A": 22.815, "vectors_A": [[-5.3002, 0.0, 0.0], [0.8834, -8.0478, 0.0], [-2.6501, 1.4544, 0.475]], "atoms_A": [["Ti", 0.634, 2.227, 19.609], ["C", 0.634, 1.063, 23.171]]}}, "run_times": ["r²SCAN relaxation between two leads, in our DFT code (139 atoms): 188 s on 32 vCPUs (AMD EPYC 9755).", "r²SCAN transmission in our DFT code (291 atoms): 447 s on one H100.", "PBEsol transmission in our DFT code (291 atoms): 432 s on one H100.", "LAK transmission in our DFT code (291 atoms): 575 s on one H100."]}